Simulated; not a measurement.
{"formula": "KPaVO5", "space_group": "C2/c", "property": "relaxed structure and formation energy", "method": {"name": "r²SCAN", "program": "dft", "known_error": "On compounds of Pa to Cm in our tests, with or without rVV10, it missed over 50 measured formation enthalpies by 0.07 to 0.08 eV per atom and 147 volumes by 2.2% on average. Its competing phases and elements may have used any of our builds. Put on one zero, their energies agreed within 0.13 meV per atom in nine of ten, but about one magnetic run in fifty ended in another state."}, "notes": ["A learned potential took the relaxation's first steps, and DFT finished it. No distortion of lower symmetry was looked for, except any that an order of spins or orbitals brings, so the crystal may be unstable against one.", "The values with spin–orbit coupling rest on a further run, with no atom moved and the spins started along c. All the others leave it out. With Pa to Cm we haven't tested the coupling's effect on the formation energy against measurement, and it can differ much between functionals and between programs.", "The hull is built from a list of measured and predicted phases of these elements, in the same method. Most of those were relaxed by a learned potential and then loosely by DFT, which in a few left the potential's cell as it was.", "In our tests the cohesive energies of 22 transition metals missed by 0.4 eV per atom on average, and a compound carries its elements' errors in proportion.", "In our tests the cohesive energies of Th to Cm missed by up to 1 eV per atom.", "A label such as O1 counts that element's sites, in the structure's order.", "The formation energy is relative to bcc K, tetragonal Pa, bcc V and O₂ molecules.", "Our list of phases has no other structure of this formula, so none was compared.", "Few compounds of Pa have been made, so a missing competing phase is likelier than usual.", "Protactinium has no stable isotope, so this crystal is radioactive.", "r²SCAN can choose the wrong magnetic order, or give one to a crystal that really has none."], "caution": "Some of these results are doubtful; see the notes after them.", "structure": {"cell": {"a": 7.339, "b": 9.846, "c": 8.004, "beta": 114.22}, "sites": [["K", "4e", 0, 0.3338, 0.25], ["Pa", "4a", 0, 0, 0], ["V", "4e", 0, 0.6843, 0.25], ["O", "4e", 0, 0.0704, 0.25], ["O", "8f", 0.0846, 0.2055, 0.6177], ["O", "8f", 0.1858, 0.4291, 0.8971]], "relaxed_in": "r²SCAN", "before_relaxation": {"source": "a calculated one from the Alexandria database", "space_group": "C2/c", "cell": {"a": 7.473, "b": 9.965, "c": 8.1, "beta": 114.63}, "sites": [["K", "4e", 0, 0.3316, 0.25], ["Pa", "4a", 0, 0, 0], ["V", "4e", 0, 0.6835, 0.25], ["O", "4e", 0, 0.0674, 0.25], ["O", "8f", 0.0808, 0.2044, 0.614], ["O", "8f", 0.1893, 0.4321, 0.8952]]}}, "values": {"formation_energy_eV_per_atom": -3.058, "energy_above_hull_meV_per_atom": 69, "cohesive_energy_eV_per_atom": 6.32, "band_gap_eV": 0.26, "gap_is_direct": false, "least_direct_gap_eV": 0.4, "density_g_per_cm3": 5.05, "volume_Å3_per_atom": 16.48, "magnetic_order": "ferromagnetic", "kind_of_order_is_decided_in_this_method": true, "net_moment_μB_per_formula_unit": 1.0, "formation_energy_with_spin_orbit_eV_per_atom": -3.072, "band_gap_with_spin_orbit_eV": 0.27, "dimensions_of_bonding": 3, "is_polar": false, "nearest_neighbours_Å": {"V–O": 1.78, "Pa–O": 2.12, "K–O": 2.59}, "neighbours": {"K": "7 O at 2.59 to 3.02 Å", "Pa": "6 O (2 at 2.12, 2 at 2.21 and 2 at 2.22 Å) [PaO₆ octahedron, angles 86 to 94°]", "V": "4 O (2 at 1.78 and 2 at 1.80 Å) [VO₄ tetrahedron, angles 102 to 114°]", "O1": "2 Pa at 2.12 Å (142° apart) and 1 K at 2.59 Å", "O2": "1 V at 1.80 Å, 1 Pa at 2.21 Å and 2 K at 2.81 and 3.02 Å", "O3": "1 V at 1.78 Å, 1 Pa at 2.22 Å and 1 K at 2.72 Å"}, "shortest_distances_of_other_pairs_Å": {"K–V": 3.45, "Pa–V": 3.7, "K–Pa": 3.76}, "lowest_mixture_of_other_formulas": [{"formula": "K2Pa4O11", "space_group": "R-3c", "share_of_atoms": 0.375, "formation_energy_eV_per_atom": -3.594, "structure_is_by_analogy": true}, {"formula": "K3V3O8", "space_group": "P-3m1", "share_of_atoms": 0.309, "formation_energy_eV_per_atom": -2.553, "structure_is_from": "the Materials Project"}, {"formula": "PaVO4", "space_group": "P2/c", "share_of_atoms": 0.221, "formation_energy_eV_per_atom": -3.371, "structure_is_from": "our own calculations"}, {"formula": "K2V3O8", "space_group": "P4bm", "share_of_atoms": 0.096, "formation_energy_eV_per_atom": -2.586, "structure_is_from": "the Materials Project"}], "energy_above_that_mixture_meV_per_atom": 69}, "notes_on_the_results": {"notes": ["Through its 6 O, Pa shares corners with 2 Pa (Pa–O–Pa 142°) and 4 V. Through its 4 O, V shares corners with 4 Pa. That count leaves out K.", "The band gap is indirect, from a point near k = (0.39, 0, 0.3) to the zone-boundary point k = (0, 1, 0). Both edges of the gap belong to the majority spin. The least direct gap within one spin lies at a point near k = (0.29, 1, −0.23). Here k is in the reciprocal axes of the conventional cell.", "Spin–orbit coupling changes the gap by at most a third, and on average narrows the direct gaps by under a third of the least one, so the bands are taken not to be inverted by it.", "Without a U, the gap in r²SCAN of a compound with moments on an open d shell can be several times too narrow."]}, "run_times": {"relaxation_and_ground_state": ["The learned potential PET-OMat, first guess at the structure, which DFT may not use (16 atoms): 7 s on 4 vCPUs (AMD EPYC).", "r²SCAN single point, 6 runs (16 atoms): from 11 s (36 k-points, spin-polarised) to 33 s (48 k-points, spin-polarised, light settings) on 4 vCPUs, summing to 2.1 min.", "r²SCAN single point, 13 runs (spin-polarised): from 12 s (32 atoms, 24 k-points, light settings) to 2.0 min (32 atoms, 100 k-points) on 16 vCPUs, summing to 7.3 min.", "r²SCAN relaxation (16 atoms, 84 k-points, spin-polarised, 7 steps): 49 s on 16 vCPUs (Intel Xeon).", "r²SCAN single point with band energies, 4 runs (16 atoms, spin-polarised): from 6 s (48 k-points, bands at 17 k-points) to 41 s (200 k-points, bands at 28 k-points) on 16 vCPUs, summing to 1.7 min.", "r²SCAN+SOC single point with band energies, 2 runs (16 atoms, 48 k-points): 21 s (bands at 17 k-points) and 32 s (with a search for the band edges over many further k-points) on 16 vCPUs.", "Together these used 3.0 vCPU-hours."]}}